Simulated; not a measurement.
{"material": "amorphous Hf₆₀Al₂₅Sc₁₅ oxynitride with 50% N", "nominal_atomic_percent": {"Al": 10.25, "Hf": 24.59, "N": 29.51, "O": 29.51, "Sc": 6.15}, "how_its_cells_were_made": "The learned potential PET-MAD-S 1.6 cooled 6 melts of about 100 atoms (starting temperature 4200 to 4500 K) at 93 to 290 K/ps, with its pressure corrected to DFT's, to 45% of their starting temperature, and then to 300 K in a few ps. VASP, in r²SCAN+rVV10 without spin, then relaxed each glass's atoms and volume at 0 K. Springs kept the hot anions from pairing. So fast a quench leaves more disorder than a real glass has, and the composition may really crystallise or unmix.", "cell": "Number 6 of 6. One cell's values scatter about the glass's.", "atoms_in_the_cell": {"Al": 11, "Hf": 24, "N": 29, "O": 30, "Sc": 6}, "structure": {"method": "A learned potential's quench, last relaxed in r²SCAN+rVV10 by our DFT code.", "cubic_cell_side_angstrom": 10.701, "positions_angstrom": {"Al": [[7.51, 1.51, 5.83], [10.49, 1.52, 1.55], [5.27, 3.75, 6.15], [7.48, 8.83, 5.23], [3.62, 5.65, 1.27], [10.33, 9.33, 5.59], [10.09, 1.55, 4.46], [9.97, 4.28, 5.71], [0.44, 1.45, 7.18], [8.83, 10.12, 8.04], [6.62, 1.62, 1.44]], "Hf": [[3.44, 0.62, 8.14], [5.53, 6.57, 4.41], [8.65, 2.25, 8.83], [0.74, 10.33, 9.77], [7.69, 4.19, 3.84], [7.79, 5.77, 6.86], [5.93, 8.79, 1.82], [0.42, 4.52, 8.63], [9.33, 4.59, 0.64], [5.96, 3.56, 9.37], [2.08, 0.45, 4.96], [3.23, 8.49, 10.13], [3.46, 5.49, 8.98], [4.55, 3.07, 3.04], [5.02, 0.18, 4.82], [1.18, 3.73, 2.74], [3.1, 2.61, 10.66], [6.37, 5.66, 1.1], [0.78, 6.94, 0.77], [0.08, 9.46, 2.23], [8.63, 7.77, 10.2], [2.94, 8.16, 6.76], [6.07, 8.18, 8.11], [5.91, 0.22, 9.99]], "N": [[2.21, 3.89, 9.3], [9.04, 5.69, 4.62], [0.14, 3.25, 7.01], [10.13, 0.73, 8.53], [8.11, 5.31, 2.12], [3.67, 1.37, 3.9], [4.75, 4.74, 10.62], [6.86, 7.52, 0.53], [4.71, 1.88, 9.19], [7.27, 1.92, 10.32], [3.03, 4.12, 2.09], [4.69, 1.81, 1.31], [6.91, 8.0, 3.62], [0.96, 8.16, 6.08], [9.86, 5.71, 7.04], [2.3, 0.89, 9.84], [4.2, 7.44, 8.39], [2.67, 6.56, 10.69], [2.28, 1.59, 6.77], [8.78, 2.72, 5.03], [6.45, 7.6, 6.22], [9.66, 8.02, 1.3], [0.03, 0.36, 5.68], [6.49, 4.91, 5.43], [4.52, 7.02, 2.25], [10.16, 6.16, 9.98], [4.55, 9.68, 0.4], [3.59, 9.99, 5.94], [1.55, 8.99, 0.61]], "O": [[3.68, 7.21, 5.05], [4.58, 9.68, 3.21], [1.8, 6.16, 7.86], [1.06, 2.3, 4.28], [10.01, 3.31, 9.88], [4.86, 4.38, 7.77], [6.71, 2.49, 2.94], [9.96, 8.84, 8.92], [0.88, 4.72, 4.68], [1.52, 1.99, 1.52], [5.8, 2.04, 5.81], [10.03, 0.58, 3.0], [1.88, 9.96, 3.24], [8.81, 9.08, 6.5], [6.86, 10.58, 1.34], [7.57, 3.78, 7.89], [1.25, 7.34, 2.92], [7.47, 4.63, 10.43], [7.83, 0.9, 7.45], [7.09, 10.59, 5.03], [9.84, 3.05, 1.99], [9.84, 8.58, 4.04], [0.32, 5.22, 1.73], [2.21, 9.31, 8.46], [10.25, 0.09, 0.62], [5.7, 4.87, 3.02], [7.53, 6.82, 8.58], [3.86, 3.9, 5.09], [7.5, 9.51, 9.19], [5.14, 10.05, 8.29]], "Sc": [[2.07, 3.44, 5.89], [3.06, 8.12, 3.31], [0.28, 6.69, 4.68], [0.09, 7.29, 7.83], [3.42, 0.22, 1.9], [8.64, 7.12, 2.94]]}}, "density": {"method": "The volume that VASP's r²SCAN+rVV10 gave after the learned potential's quench.", "known_error": "It was 4% from the measured density (root mean square) in 45 oxide glasses and dense films.", "g_per_cm3": 7.77}, "thermal_conductivity": {"method": "Calculated by the harmonic theory of Allen and Feldman, in r²SCAN+rVV10 without spin, by our plane-wave PAW DFT code. That relaxed the cell's atoms again at its volume, to 0.003 eV/Å, and found its force constants by perturbation theory, at 500 eV and Γ. They were interpolated to 4×4×4 wavevectors, with the long-ranged forces of the Born charges. A mode's diffusivity sums its couplings to the others by the heat flux, and we gave that sum's delta function a Gaussian's standard deviation of 1.3 meV, which is four spacings of the lower half of the modes. The modes have Bose–Einstein statistics, and the structure is frozen at every temperature. Anharmonicity, the long free paths of sound waves, any electrons' heat and a film's interfaces are left out.", "known_error": "It usually reads low, and it failed its check on films. For about 55 bulk oxide glasses at room temperature, it gave a median 0.8 of the measured value, and 0.65 to 1.1 for eight in ten. About a quarter of those were measured as diffusivities, which we multiplied by our own heat capacities. For 19 oxide and nitride films the median was 0.8 too, but that range was 0.5 to 1.6, and it predicted the changes between one laboratory's films no better than assuming none. In–Zn and In–Ga–Zn oxides read 0.45 to 0.75, and no oxide of Hf or Zr could be checked. Other temperatures are nearly unchecked, and the cold values can be much lower still, as Si₃N₄'s was at 100 K.", "at_300_k_w_per_m_k": 0.81, "along_x_y_and_z_at_300_k_w_per_m_k": [0.821, 0.852, 0.756], "by_temperature_w_per_m_k": {"100 K": 0.374, "150 K": 0.527, "200 K": 0.649, "250 K": 0.741, "300 K": 0.81, "400 K": 0.898, "500 K": 0.948, "600 K": 0.979}}, "dielectric_response": {"method": "Perturbation theory in r²SCAN+rVV10 by our DFT code, on a shifted 2×2×2 mesh, with the ions' part from the harmonic modes at Γ. One soft mode can dominate that part in a cell.", "known_error": "These weren't themselves checked against measurements. In 356 oxide cells both constants were a median 2% above those of a method in VASP, whose static constant erred by about 25% against measured oxides. That one was 1.6 to 1.8 times too high for five of nine films with much La or Zr, and only 0.4 to 0.6 of the four highest measured constants, those of Nb₂O₅, SrTa₂O₆, LaLuO₃ and a bismuth borate.", "electronic_dielectric_constant": 5.43, "static_dielectric_constant": 19.8, "mean_born_charges_e": {"Al": 2.88, "Hf": 4.75, "N": -3.14, "O": -2.54, "Sc": 3.59}}, "notes_on_the_results": {"remarks": ["1 of the 6 melts showed Bragg peaks at first, and ended amorphous only when cooled again, faster."]}, "run_times": ["r²SCAN+rVV10 relaxation, perturbation theory with a field and Allen–Feldman sums in our DFT code (100 atoms): 687 s on 16 vCPUs (AMD EPYC)."]}